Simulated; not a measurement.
{"reaction": "AlH2(vinyl) → AlH + C2H4", "what": "Reductive elimination of H–vinyl from dihydrido(vinyl)aluminium, in the gas", "ligands": {"vinyl": "vinyl"}, "about": "Each species is calculated as one uncharged molecule in vacuum, in its lowest form found, whatever its form in a real solid, liquid or vapour. Molecules are chosen to fill series, and some have never been made.", "series": ["Reductive elimination of H–vinyl from MH2(vinyl), in the gas", "Reductive elimination of H–X from AlH2X, in the gas"], "method": {"program": "The DFT code, in Gaussian basis sets, with all electrons and scalar relativity (X2C).", "structures": "Shapes, conformers and spins were searched with the learned potential OrbMol-v2. The lowest few of each spin were then relaxed in PBE0-D3(BJ), which also gave the harmonic vibrations. That used x2c-TZVPPall on C and H, and the energies' basis on other atoms.", "energies": "Single points on those structures, each with a search for lower electronic states, in x2c-TZVPPall (quadruple zeta from K on) with added diffuse functions, and with no counterpoise correction. Open shells are unrestricted, and so is a singlet where that lowers it. Each species has the spin that is lowest in ωB97M-V, which is the main method. ωB97M(2) is a double hybrid.", "CCSD(T)": "On restricted Hartree–Fock orbitals, in x2c-TZVPPall, plus MP2's change on going to x2c-QZVPPall with added diffuse functions. Hf to Hg instead have cc-pwCVTZ-PP and cc-pwCVQZ-PP, with core potentials. The valence is correlated, with any shells just under it, and the rest is frozen. It isn't extrapolated to a complete basis.", "thermal_terms": "An ideal gas at 1 bar, of rigid rotors with PBE0-D3(BJ)'s unscaled harmonic vibrations. The entropy of modes under about 100 cm⁻¹ is damped by Grimme's formula. Only one conformer counts, so entropies and free energies of floppy molecules are rough. All the methods share these terms, and the spin–orbit shift.", "charges_and_bond_orders": "Intrinsic charges and spin populations come from the DFT code's own form of intrinsic atomic orbitals, and bond orders are Wiberg–Mayer indices in similar orbitals.", "spin_orbit_coupling": "Only degenerate radicals' first-order lowering is counted, from their PBE0 orbitals, or for a free atom from the DFT code's built-in PBE atom."}, "check_against_measurements": "This reaction counts as unchecked, as the check had too few cases like it. On 16 measured enthalpies of reductive elimination (of H2, CH4, SiH4 or a halogen, mostly from groups 13 and 14), ωB97M-V is off by a mean of 11 kJ/mol (3.7%), and passes the marks that were set beforehand.", "check_of_the_search": "Of 139 random reactions that were searched again, with 2.5 times the effort and other random starts, 0 of 263 species and 2 of 32 saddles came out over 4 kJ/mol lower. The largest fall in a barrier was 41 kJ/mol (13%). The reaction enthalpies moved by a mean of 0.1 kJ/mol (0.04%). That leaves out 1 whose repeat hadn't ended.", "products_less_reactants": {"enthalpy_at_298_K_kJ_per_mol": {"ωB97M-V": 120.2, "PBE0-D3(BJ)": 128.5, "r²SCAN-D4": 144.1, "ωB97M(2)": 122.0, "CCSD(T)": 119.7}, "agreement": "The 5 values agree on its sign. They span 24 kJ/mol, or 20% of ωB97M-V's.", "its_parts_kJ_per_mol": {"ωB97M-V electronic energy": 116.7, "spin–orbit shift": 0.0, "PBE0-D3(BJ) zero-point energy": 0.1, "heating to 298 K": 3.5}, "PBE0-D3(BJ)_entropy_at_298_K_J_per_mol_K": 119, "ωB97M-V_Gibbs_energy_at_1_bar_kJ_per_mol": {"298 K": 85, "500 K": 61, "700 K": 38}, "D3(BJ)_dispersion's_part_of_PBE0's_value_kJ_per_mol": 4.6}, "barrier": {"path": "One step, in the reactant's spin, in which a hydrogen moves from the centre to the ligand, which leaves. No other mechanism was searched, and one may be faster.", "search": "It's the lowest found in 24 tries with the learned potential OrbMol-v2, refined in ωB97M-V. It was followed downhill to both sides in ωB97M-V too.", "check_against_measurements": "This reaction counts as unchecked, as the check had too few cases like it. A check on 9 measured activation energies (of β-hydride elimination from alkyls of B, Al and Ga, and of the decay of SiH4, Si2H6 and GeH4) missed its marks, as only 5 gave a saddle in PBE0. With ωB97M-V added for such saddles, 9 of the same cases give one, and ωB97M-V is off by a mean of 10 kJ/mol (6.3%), and most on Si2H6, whose saddle lies under its products. Its changes between like molecules are 83% off, and too few are clear for a verdict.", "notes": ["PBE0-D3(BJ) gave no saddle here that could be followed down to both sides, so for this barrier the structures and vibrations of the saddle and the reactants are ωB97M-V's."], "from_the_separate_reactants_to_the_saddle_without_tunnelling": {"enthalpy_at_298_K_kJ_per_mol": {"ωB97M-V": 278.8, "PBE0-D3(BJ)": 259.2, "r²SCAN-D4": 252.7, "ωB97M(2)": 286.0, "CCSD(T)": 278.0}, "agreement": "The 5 values agree on its sign. They span 33 kJ/mol, or 12% of ωB97M-V's.", "its_parts_kJ_per_mol": {"ωB97M-V electronic energy": 286.5, "spin–orbit shift": 0.0, "ωB97M-V zero-point energy": -6.5, "heating to 298 K": -1.1}, "ωB97M-V_entropy_at_298_K_J_per_mol_K": -2, "ωB97M-V_Gibbs_energy_at_1_bar_kJ_per_mol": {"298 K": 280, "500 K": 280, "700 K": 281}, "D3(BJ)_dispersion's_part_of_PBE0's_value_kJ_per_mol": -0.4}, "saddle_in_ωB97M-V_with_PBE0's_charges_and_orders": {"imaginary_wavenumber_cm⁻¹": 1328, "breaking": [{"bond": "Al–H", "length_Å": 1.621, "order": 0.67}, {"bond": "Al–C", "length_Å": 2.074, "order": 0.76}], "forming": [{"bond": "C–H", "length_Å": 1.623, "order": 0.28}], "moving_hydrogen's_intrinsic_charge_e": 0.0, "centre's_intrinsic_charge_e": 0.39, "atoms_Å": "Al 0.000 0.000 0.000; H 0.239 -1.356 0.857; H -0.804 1.323 0.310; C 2.159 -0.227 1.186; C 0.980 -0.269 1.808; H 2.248 -0.639 0.169; H 3.060 0.221 1.585; H 0.859 -0.023 2.856"}}, "rates": {"method": "Transition-state theory for this one path, with no tunnelling or recrossing. It's capped where the step or its reverse would outrun the collisions of hard spheres 5 Å across. It's the forward rate alone, in the high-pressure limit, so a small molecule at a reactor's pressure can be far slower, and a surface far faster. The rates aren't checked against measurements, and an error of 10 kJ/mol changes one 8-fold at 300 °C. The methods share their entropies, whose error can be tenfold too, and isn't in the spread.", "200 °C": {"log10_of_the_rate_per_s": {"ωB97M-V": -17.9, "PBE0-D3(BJ)": -15.7, "r²SCAN-D4": -15.0, "ωB97M(2)": -18.7, "CCSD(T)": -17.8}, "spread_across_methods_in_powers_of_ten": 3.7, "in_ωB97M-V": {"set_by": "the saddle", "ΔH_kJ_per_mol": 278, "log10_of_the_prefactor_of_exp(−ΔH/RT)_per_s": 12.8}}, "300 °C": {"log10_of_the_rate_per_s": {"ωB97M-V": -12.5, "PBE0-D3(BJ)": -10.7, "r²SCAN-D4": -10.1, "ωB97M(2)": -13.1, "CCSD(T)": -12.4}, "spread_across_methods_in_powers_of_ten": 3.0, "in_ωB97M-V": {"set_by": "the saddle", "ΔH_kJ_per_mol": 278, "log10_of_the_prefactor_of_exp(−ΔH/RT)_per_s": 12.8}}, "400 °C": {"log10_of_the_rate_per_s": {"ωB97M-V": -8.6, "PBE0-D3(BJ)": -7.1, "r²SCAN-D4": -6.6, "ωB97M(2)": -9.2, "CCSD(T)": -8.6}, "spread_across_methods_in_powers_of_ten": 2.6, "in_ωB97M-V": {"set_by": "the saddle", "ΔH_kJ_per_mol": 277, "log10_of_the_prefactor_of_exp(−ΔH/RT)_per_s": 12.9}}}, "species": [{"species": "AlH2(vinyl)", "name": "dihydrido(vinyl)aluminium", "formula": "C2H5Al", "spin": "singlet", "starts_relaxed": {"by the learned potential": 32, "by DFT, until clearly higher": 3}, "in_PBE0-D3(BJ)": {"bonds_to_the_centre": [{"ligand": "H", "count": 2, "distances_Å": {"Al–H": 1.586}, "bond_order": 0.92, "relaxed_force_constant_N_per_m": 210, "ligand's_intrinsic_charge_e": -0.23}, {"ligand": "vinyl", "count": 1, "distances_Å": {"Al–C": 1.937}, "bond_order": 0.86, "relaxed_force_constant_N_per_m": 251, "ligand's_intrinsic_charge_e": -0.34}], "angles_degrees": {"C–Al–H": [117, 122], "H–Al–H": [121]}, "centre's_charge_e": {"intrinsic": 0.81, "Bader": 2.25}, "dipole_moment_D": 0.86, "highest_filled_level_eV": -8.1, "orbital_gap_eV": 6.42, "zero_point_energy_kJ_per_mol": 143.9, "entropy_at_298_K_J_per_mol_K": 288, "strongest_harmonic_infrared_bands_[cm⁻¹,km/mol]": [[519, 76], [623, 245], [781, 288], [1023, 36], [1914, 395]], "atoms_Å": "Al 0.000 0.000 0.000; H -1.376 -0.580 0.535; H 0.072 0.838 -1.346; C 2.799 0.234 0.448; C 1.668 -0.273 0.946; H 2.811 0.800 -0.482; H 3.767 0.114 0.931; H 1.748 -0.827 1.880"}}, {"species": "AlH", "name": "aluminium monohydride", "formula": "HAl", "spin": "singlet", "spins_tried": ["singlet", "triplet"], "starts_relaxed": {"by the learned potential": 14, "by DFT, until clearly higher": 2}, "in_PBE0-D3(BJ)": {"bonds_to_the_centre": [{"ligand": "H", "count": 1, "distances_Å": {"Al–H": 1.665}, "bond_order": 0.94, "relaxed_force_constant_N_per_m": 153, "ligand's_intrinsic_charge_e": -0.26}], "centre's_charge_e": {"intrinsic": 0.26, "Bader": 0.78}, "dipole_moment_D": 0.12, "highest_filled_level_eV": -5.83, "orbital_gap_eV": 4.01, "zero_point_energy_kJ_per_mol": 9.8, "entropy_at_298_K_J_per_mol_K": 188, "strongest_harmonic_infrared_bands_[cm⁻¹,km/mol]": [[1635, 704]], "atoms_Å": "Al 0.000 0.000 0.000; H -1.273 0.524 0.938"}}, {"species": "C2H4", "name": "ethylene", "formula": "C2H4", "smiles": "C=C", "spin": "singlet"}], "run_times": ["search over shapes, conformers and spins, with the learned potential OrbMol-v2, 3 runs (2 to 8 atoms): 13 to 67 s each on 4 vCPUs (AMD EPYC, Intel Xeon).", "PBE0-D3(BJ) relaxations and vibrations, in the DFT code, 3 runs (2 to 8 atoms): 10 to 93 s each on 4 vCPUs (AMD EPYC).", "single points in four functionals, with PBE0's charges and bond orders, in the DFT code, 5 runs (2 to 8 atoms): 17 to 65 s each on 4 vCPUs (AMD EPYC).", "CCSD(T) in a triple-zeta basis, and MP2 in a quadruple-zeta one, in the DFT code, 3 runs (8 atoms): 11 to 14 s each on 8 vCPUs (AMD EPYC).", "CCSD(T) in a triple-zeta basis, and MP2 in a quadruple-zeta one, in the DFT code, 2 runs (2 to 6 atoms): 5 to 6 s each on 4 vCPUs (AMD EPYC).", "search for the saddle point, with the learned potential OrbMol-v2 (8 atoms): 78 s on 4 vCPUs (AMD EPYC).", "PBE0-D3(BJ) saddle search and vibrations, in the DFT code (8 atoms): 150 s on 4 vCPUs (AMD EPYC).", "ωB97M-V saddle search, relaxations and vibrations, in the DFT code (8 atoms): 561 s on 4 vCPUs (AMD EPYC)."]}